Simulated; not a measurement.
{"formula": "Sc2ZnGe2", "space_group": "P4/mbm", "property": "Bader charges", "method": {"name": "r²SCAN, with Bader's analysis of the density", "program": "our DFT code", "known_error": "In our tests on over 100 crystals, our DFT code's and VASP's mean charges of an element differed by 0.01 e in the median, and by about 0.3 e at most, in perchlorates, where our DFT code's match a calculation with all the electrons."}, "notes": ["A Bader charge is not an oxidation state: in a salt it's usually smaller, and in an alloy it also counts how the atoms share the space.", "Our own script averages the atoms' charges, and gives any maximum of the density on a bond between two like atoms of a non-metal or metalloid to those atoms.", "Electrons between the atoms, as in an electride, count as an atom's unless the density has a maximum there."], "values": {"mean_charges_e": {"Sc": 1.49, "Zn": -0.29, "Ge": -1.35}, "mean_basin_volumes_Å3": {"Sc": 11.9, "Zn": 19.3, "Ge": 23.7}}, "structure": {"cell": {"a": 6.717, "c": 4.011}, "sites": [["Sc", "4g", 0.1758, 0.6758, 0], ["Zn", "2b", 0, 0, 0.5], ["Ge", "4h", 0.3708, 0.8708, 0.5]], "relaxed_in": "r²SCAN", "starting_structure": "a calculated one, made by putting other elements into a structure from the Materials Project or the Crystallography Open Database and relaxing it with the learned potential PET-OMat"}, "ground_state": {"method": "r²SCAN", "program": "our DFT code", "energy_above_hull_meV_per_atom": 19, "magnetic_order": "none"}, "run_times": {"this_property": ["Our DFT code, r²SCAN single point with Bader charges (10 atoms, 504 k-points): 30 s on 4 vCPUs (AMD EPYC)."]}}